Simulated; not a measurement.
{"formula": "CaMg2Ag2", "space_group": "I4/mmm", "property": "plasma frequency and Fermi velocity", "method": {"name": "r²SCAN", "program": "The DFT code and BoltzTraP2 26.3.1", "known_error": "In our tests on 28 metals, its plasma frequencies missed the measured ones by 13% in the median and were mostly too high, most of all in the magnets Fe and FeSn, at 1.7 and 2.6 times the measured."}, "notes": ["BoltzTraP2 interpolated the bands from 1183 irreducible k-points. The sums over the Fermi surface are at 300 K, without spin–orbit coupling. The plasma frequency is Drude's, unscreened. All electrons are taken to have one mean free path λ, which isn't calculated. Correlations that make electrons heavier are left out."], "values": {"plasma_frequency_eV": 6.24, "rms_fermi_velocity_1e5_m_per_s": 8.8, "resistivity_times_mean_free_path_1e-16_ohm_m2": 11.7, "lowest_plasma_frequency_eV": 6.07, "highest_plasma_frequency_eV": 6.32, "resistivity_times_mean_free_path_along_best_axis_1e-16_ohm_m2": 11.4, "resistivity_times_mean_free_path_along_worst_axis_1e-16_ohm_m2": 12.4}, "structure": {"cell": {"a": 4.307, "c": 12.537}, "sites": [["Ca", "2a", 0, 0, 0], ["Mg", "4d", 0, 0.5, 0.25], ["Ag", "4e", 0, 0, 0.3919]], "relaxed_in": "r²SCAN", "starting_structure": "a calculated one from the Alexandria database"}, "ground_state": {"method": "r²SCAN", "program": "dft", "energy_above_hull_meV_per_atom": 45, "magnetic_order": "none"}, "notes_on_the_results": {"notes": ["The plasma frequency is 6.32 eV in the ab plane and 6.07 along c, with a root mean square of 6.24. On their own k-mesh, these sums have 0.45 states per eV and atom at the Fermi level.", "The resistivity times λ is 11.4 × 10⁻¹⁶ Ω m² in the ab plane and 12.4 along c, with a harmonic mean of 11.7."]}, "run_times": {"this_property": ["r²SCAN single point with band energies, 5 runs (5 atoms, 400 k-points): from 12 s (bands at 87 k-points) to 17 s (bands at 180 k-points) on 4 vCPUs (AMD EPYC), summing to 73 s.", "r²SCAN single point with band energies, 2 runs (5 atoms, 400 k-points): 6 s (bands at 380 k-points) and 9 s (bands at 1,183 k-points) on 16 vCPUs (AMD EPYC).", "BoltzTraP2, band interpolation and Boltzmann transport, 4 runs (5 atoms, 5 bands): from 9 s (87 irreducible k-points) to 15 s (1,183 irreducible k-points) on 4 vCPUs (AMD EPYC), summing to 44 s.", "Together these used 12 vCPU-minutes."]}}